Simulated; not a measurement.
{"formula": "CaAgGe", "space_group": "Imm2", "property": "electric field gradients and quadrupole couplings", "method": {"name": "r²SCAN", "program": "dft", "known_error": "In our tests on 74 crystals, 83 quadrupole couplings of various elements lay typically 10% from the measured ones, and within 25% four times in five, though small ones can be far off."}, "notes": ["The gradients are for atoms at rest. Vzz is the tensor's principal value of largest size. A coupling is the size of eQVzz/h, for the isotope's tabulated quadrupole moment Q (Stone, IAEA, INDC(NDS)-0833, 2021). A site's number counts its element's sites in the structure's order."], "caution": "Some of these results are doubtful; see the notes after them.", "values": {"sites": {"Ca1": {"Vzz_1e21_V_per_m2": 0.65, "asymmetry": 0.72, "Vzz_axis": "along c", "isotope": "43Ca", "quadrupole_coupling_size_MHz": 0.645, "highest_NQR_line_MHz": 0.13}, "Ca2": {"Vzz_1e21_V_per_m2": 0.57, "asymmetry": 0.14, "Vzz_axis": "along a", "isotope": "43Ca", "quadrupole_coupling_size_MHz": 0.563, "highest_NQR_line_MHz": 0.121}, "Ag": {"Vzz_1e21_V_per_m2": 16.8, "asymmetry": 0.08}, "Ge": {"Vzz_1e21_V_per_m2": 10.5, "asymmetry": 0.0, "isotope": "73Ge", "quadrupole_coupling_size_MHz": 49.6, "highest_NQR_line_MHz": 8.26}}}, "structure": {"cell": {"a": 4.606, "b": 7.011, "c": 7.926}, "sites": [["Ca", "2a", 0, 0, 0], ["Ca", "2b", 0, 0.5, 0.0602], ["Ag", "4d", 0, 0.2212, 0.3661], ["Ge", "4d", 0, 0.3065, 0.6979]], "relaxed_in": "r²SCAN", "starting_structure": "a calculated one from the Open Quantum Materials Database"}, "ground_state": {"method": "r²SCAN", "program": "dft", "energy_above_hull_meV_per_atom": 8, "magnetic_order": "none"}, "notes_on_the_results": {"notes": ["At Ag and Ge, a coarser mesh of k-points may change the gradient by up to a quarter, or by 0.04 × 10²¹ V/m² where it is small.", "The remaining notes are on the crystal's structure and ground state.", "The crystal lies 8 meV per atom above another structure of this formula, one from the Materials Project in space group Pnma."]}, "run_times": {"this_property": ["r²SCAN single point with electric field gradients (6 atoms, 3,456 k-points): 34 s on 16 vCPUs (Intel Xeon).", "r²SCAN single point with electric field gradients (6 atoms, 1,440 k-points): 59 s on 4 vCPUs (Intel Xeon).", "Together these used 13 vCPU-minutes."]}}